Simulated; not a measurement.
{"subject": "A step of wet etching: the Si–O bond of Si(OH)₃–OH, attacked in water by HO₂⁻, keeping its O–O bond, with 3 further water molecules", "context": "The molecule can be a dissolved product of etching. The etchant is met in the SC-1 clean. Clusters and etchants are crossed systematically, so this needn't be a workable etch, and one step's rate isn't a film's etch rate.", "cluster_smiles": "O[Si:1](O)(O)[OH:2]", "etchant_smiles": "[O-:3]O", "numbered_atoms": "1 is the centre, 2 leaves it, and 3 or an atom like it attacks. Protons on N, O, S and halogens are free to move, so the names are of the starting forms.", "total_charge": -1, "method": {"search": "A learned potential (OrbMol-v2), with a correction for the solvent that we fitted to DFT, searched at random for the complexes, intermediates and saddles, with protons passing directly or by way of the other molecules. It kept only paths on which the named etchant breaks the named bond, though a water may bind the centre too, and which leave the cluster's other bonds whole. So an attack by another of the molecules, on another bond or on a capping group may be faster. Most of that search ran on a quicker network that we taught to copy the potential, which then refined the lowest. All structures are closed shells, so no path by way of radicals, or of the solid's own electrons and holes, was searched.", "structures_and_vibrations": "B3LYP-D4 in PySCF, in a C-PCM continuum of water with SMD's radii (but at least 2 Å for metals), then converged the lowest candidates, followed each saddle downhill to both its ends by relaxations in short steps, and gave the vibrations, by differences of its forces. Its basis is def2-SVP on H to F, and def2-TZVP on heavier atoms without the main groups' f functions, with diffuse functions on N, chalcogens and halogens. Every structure, vibration and energy here is from DFT or beyond. ", "energies": "Final energies are single points by PySCF, in the def2-TZVPD basis with density fitting, in SMD's continuum of water at 25 °C, with SMD18's radii for Br and I and at least 2 Å for each metal. Elements past Kr have def2's scalar-relativistic core potentials, and there is no other relativity, no spin–orbit coupling and no counterpoise correction. The second continuum is C-PCM, with 1.2 times the van der Waals radii (1.32 Å for H, and at least 2.4 Å for metals) and no surface tensions. The values in a vacuum are on the same structures. There most ions with two or more negative charges don't bind their last electrons, which only the basis holds in. CCSD(T) is a composite estimate of its basis limit in a vacuum, with ωB97M-V's solvation energy added: Hartree–Fock in quadruple zeta, MP2's correlation extrapolated from triple and quadruple zeta (both by PySCF), and Psi4's DLPNO-CCSD(T) less its local MP2 in triple zeta, with its normal cut-offs, but for a tight one on pairs and looser ones on triples. The bases are jun-cc-pV(n+d)Z for H, B to F and Al to Cl, cc-pwCVnZ for the d block, and aug-cc-pwCVnZ less its highest diffuse shell for the heavier p block, with core potentials from Cu on. The d block's outer cores and the heavier p block's d shells are correlated, and other cores are frozen. On 14 small reactions of ours, the local approximation was 0.014 eV (0.6% of their mean size) from canonical CCSD(T) on average, and at most 0.04 eV (3%), and bound every complex a little too weakly.", "charges_and_bond_orders": "Charges, Wiberg's bond orders (both in intrinsic atomic orbitals) and frontier levels are ωB97M-V's in SMD. Atoms are numbered by their lines in that point's own structure, and angles are in degrees.", "free_energies": "A free energy adds to each method's energy the zero-point and thermal terms of a rigid rotor and harmonic oscillator, with Grimme's free-rotor entropy for soft modes, at 1 mol/L. Each state is the lowest arrangement that was found for it, with no symmetry number or entropy of conformers, so values are for one bond. Changes of conformer and of hydrogen bonds, the moves of protons away from an intermediate's centre or within the reactants' and products' complexes, and a metal's uptake of water are all taken to be fast.", "barriers_and_rates": "The barrier is the largest rise in free energy along the path, from the separate reactants, their complex, or any intermediate that is reached before that rise's top. B3LYP-D4, with estimated thermal terms, judges which minima off the path are so reached. But where such a minimum seemed deep enough to raise the barrier, and its way in lay within about 30 kJ/mol of that top, ωB97M-V at 25 °C settles it for all methods. Every method's barrier is along the path that is lowest by ωB97M-V, which needn't be its own lowest. Rates are Eyring's, with no tunnelling or recrossing. The continuum is that of pure water at 25 °C at every temperature, which is a rough stand-in for a hot or concentrated bath, and its own entropy is counted in the energy. Bringing molecules together costs a gas's entropy here, so a barrier from the separate reactants probably grows too fast with temperature, by roughly 15 kJ/mol in 100 K, and these rates give no reliable activation energy."}, "known_errors": "These calculations missed their check against measurements, in every method. On 31 measured rates of molecules in water, ωB97M-V's barriers are 13 kJ/mol (17%) off on average, which is over a hundredfold in rate. It orders 49 of 53 clearly different pairs of molecules' rates rightly, but its differences are about as far off as the measured ones are large. Against 19 etch rates of Si, Ge and their compounds, each taken as one site's barrier, it's 27 kJ/mol (30%) off, and orders only 16 of 21 clear pairs rightly, so it doesn't predict selectivities. Its 22 activation energies are 30 kJ/mol (51%) too low on average. No molecule tested an oxidation, fluoride's attack on Si, or any bond of Si or Ge but Si–O, and nothing tested HfO₂, ZrO₂, a low-k film or any III–V compound but AlN. For Si–O bonds, ωB97M-V's barriers are 13 kJ/mol (19%) too high on average for four methylsiloxanes with H₃O⁺ and OH⁻, but 30 (30%) too low against six etch rates of silica. In our own tests, three new searches in place of the one, with an earlier and less thorough way of following them up, moved 102 barriers by 4 kJ/mol (6%) on average, 13 of them by over 10, and by at most 26. Converging and vibrating the structures again in a triple-zeta basis on every atom moved 21 smaller cases' barriers by 1.2 kJ/mol (1.4%) on average, and by at most 4. The forces leave out the grid's response. Adding it, on a finer grid, moved 34 structures' free energies by 0.3 kJ/mol on average (0.4% of a typical barrier), and by at most 3.", "separate_reactants": {"about": "The zero of every level is the cluster alone at 1 mol/L, and the etchant together with its waters at 1 mol/L, each in the continuum. The etchant's waters are arranged as in a further search, for forms with fewer hydrogen bonds, whose softer vibrations lower the free energy. ", "cluster": {"centre": "Si2", "centre's_charge": 1.97, "centre's_neighbours": [{"atoms": "Si2–O5", "group": "OH, which leaves", "length_ang": 1.635, "bond_order": 0.75, "charge": -0.92, "hydrogen_bonds_accepted": 0}, {"atoms": "Si2–O1", "group": "OH", "length_ang": 1.635, "bond_order": 0.75, "charge": -0.92, "hydrogen_bonds_accepted": 0, "angle_from_the_leaving_atom": 114}, {"atoms": "Si2–O3", "group": "OH", "length_ang": 1.635, "bond_order": 0.75, "charge": -0.92, "hydrogen_bonds_accepted": 0, "angle_from_the_leaving_atom": 101}, {"atoms": "Si2–O4", "group": "OH", "length_ang": 1.635, "bond_order": 0.75, "charge": -0.92, "hydrogen_bonds_accepted": 0, "angle_from_the_leaving_atom": 114}], "highest_filled_eV": -11.397, "lowest_empty_eV": 0.559}, "etchant_with_its_waters": {"molecules": "HO₂⁻ + 3 H₂O", "highest_filled_eV": -8.871, "imaginary_modes_counted_as_real_per_cm": ["54i"]}}, "mechanism": "associative: the centre takes a new group, and the bond breaks afterwards", "lowest_path_found": [{"point": "the reactants' complex", "molecules": "SiH₃O₄⁻ + H₂O₂ + 3 H₂O", "free_energy_at_25_C_kJ_per_mol": {"ωB97M-V": 4.2, "PBE0-D3(BJ)": -1.7, "r²SCAN-D4": -4.2, "LC-ωPBE-D3(BJ)": 8.5, "CCSD(T)": 5.9, "ωB97M-V in C-PCM": -2.8}, "energy_without_thermal_terms_by_ωB97M-V_kJ_per_mol": -78.1, "centre": "Si2", "centre's_charge": 1.88, "centre's_neighbours": [{"atoms": "Si2–O5", "group": "OH, which leaves", "length_ang": 1.662, "bond_order": 0.7, "charge": -0.93, "hydrogen_bonds_accepted": 0}, {"atoms": "Si2–O1", "group": "OH", "length_ang": 1.663, "bond_order": 0.7, "charge": -0.96, "hydrogen_bonds_accepted": 0, "angle_from_the_leaving_atom": 107}, {"atoms": "Si2–O3", "group": "OH", "length_ang": 1.648, "bond_order": 0.73, "charge": -0.95, "hydrogen_bonds_accepted": 0, "angle_from_the_leaving_atom": 100}, {"atoms": "Si2–O4", "group": "O", "length_ang": 1.596, "bond_order": 0.92, "charge": -1.09, "hydrogen_bonds_accepted": 2, "angle_from_the_leaving_atom": 115}]}, {"point": "saddle 1", "what": "Between the two ends of its descents, Si2–O6 forms.", "unstable_mode_per_cm": "137i", "that_mode_mostly_changes": ["Si2–O6"], "free_energy_at_25_C_kJ_per_mol": {"ωB97M-V": 40.5, "PBE0-D3(BJ)": 43.4, "r²SCAN-D4": 36.3, "LC-ωPBE-D3(BJ)": 49.8, "CCSD(T)": 44.3, "ωB97M-V in C-PCM": 33.9}, "energy_without_thermal_terms_by_ωB97M-V_kJ_per_mol": -41.3, "centre": "Si2", "centre's_charge": 1.89, "centre's_neighbours": [{"atoms": "Si2–O5", "group": "OH, which leaves", "length_ang": 1.65, "bond_order": 0.74, "charge": -0.94, "hydrogen_bonds_accepted": 0}, {"atoms": "Si2–O1", "group": "OH", "length_ang": 1.653, "bond_order": 0.73, "charge": -0.95, "hydrogen_bonds_accepted": 0, "angle_from_the_leaving_atom": 117}, {"atoms": "Si2–O3", "group": "OH", "length_ang": 1.66, "bond_order": 0.71, "charge": -0.93, "hydrogen_bonds_accepted": 0, "angle_from_the_leaving_atom": 118}, {"atoms": "Si2–O4", "group": "OH", "length_ang": 1.681, "bond_order": 0.66, "charge": -0.95, "hydrogen_bonds_accepted": 0, "angle_from_the_leaving_atom": 100}, {"atoms": "Si2–O6", "group": "O(O)", "length_ang": 2.346, "bond_order": 0.22, "charge": -0.59, "hydrogen_bonds_accepted": 1, "angle_from_the_leaving_atom": 85}]}, {"point": "intermediate 1", "what": "an adduct", "molecules": "SiH₅O₆⁻ + 3 H₂O", "free_energy_at_25_C_kJ_per_mol": {"ωB97M-V": 22.9, "PBE0-D3(BJ)": 26.5, "r²SCAN-D4": 19.8, "LC-ωPBE-D3(BJ)": 30.2, "CCSD(T)": 23.8, "ωB97M-V in C-PCM": 16.0}, "energy_without_thermal_terms_by_ωB97M-V_kJ_per_mol": -62.9, "centre": "Si2", "centre's_charge": 1.86, "centre's_neighbours": [{"atoms": "Si2–O5", "group": "OH, which leaves", "length_ang": 1.689, "bond_order": 0.68, "charge": -0.93, "hydrogen_bonds_accepted": 0}, {"atoms": "Si2–O1", "group": "OH", "length_ang": 1.696, "bond_order": 0.65, "charge": -0.89, "hydrogen_bonds_accepted": 1, "angle_from_the_leaving_atom": 120}, {"atoms": "Si2–O3", "group": "OH", "length_ang": 1.682, "bond_order": 0.69, "charge": -0.94, "hydrogen_bonds_accepted": 0, "angle_from_the_leaving_atom": 122}, {"atoms": "Si2–O4", "group": "OH", "length_ang": 1.734, "bond_order": 0.6, "charge": -0.97, "hydrogen_bonds_accepted": 0, "angle_from_the_leaving_atom": 92}, {"atoms": "Si2–O7", "group": "O(O)", "length_ang": 1.864, "bond_order": 0.46, "charge": -0.55, "hydrogen_bonds_accepted": 1, "angle_from_the_leaving_atom": 84}]}, {"point": "saddle 2", "what": "Between the two ends of its descents, Si2–O5 breaks and H14 moves from O7 to O5.", "unstable_mode_per_cm": "181i", "that_mode_mostly_changes": ["O7–H14", "O5–H14", "Si2–O5"], "free_energy_at_25_C_kJ_per_mol": {"ωB97M-V": 63.4, "PBE0-D3(BJ)": 61.2, "r²SCAN-D4": 51.4, "LC-ωPBE-D3(BJ)": 67.4, "CCSD(T)": 65.6, "ωB97M-V in C-PCM": 58.3}, "energy_without_thermal_terms_by_ωB97M-V_kJ_per_mol": -11.2, "centre": "Si2", "centre's_charge": 1.86, "centre's_neighbours": [{"atoms": "Si2–O5", "group": "OH₂, which leaves", "length_ang": 2.008, "bond_order": 0.36, "charge": -0.79, "hydrogen_bonds_accepted": 0}, {"atoms": "Si2–O1", "group": "OH", "length_ang": 1.669, "bond_order": 0.7, "charge": -0.93, "hydrogen_bonds_accepted": 0, "angle_from_the_leaving_atom": 86}, {"atoms": "Si2–O3", "group": "OH", "length_ang": 1.704, "bond_order": 0.62, "charge": -0.95, "hydrogen_bonds_accepted": 0, "angle_from_the_leaving_atom": 174}, {"atoms": "Si2–O4", "group": "OH", "length_ang": 1.663, "bond_order": 0.72, "charge": -0.94, "hydrogen_bonds_accepted": 0, "angle_from_the_leaving_atom": 90}, {"atoms": "Si2–O6", "group": "O(O)", "length_ang": 1.712, "bond_order": 0.66, "charge": -0.61, "hydrogen_bonds_accepted": 0, "angle_from_the_leaving_atom": 85}], "other_changing_bonds": [{"atoms": "O5–H14", "length_ang": 1.095, "bond_order": 0.54}, {"atoms": "O7–H14", "length_ang": 1.343, "bond_order": 0.3}]}, {"point": "the products' complex", "molecules": "SiH₃O₅⁻ + 4 H₂O", "free_energy_at_25_C_kJ_per_mol": {"ωB97M-V": 15.8, "PBE0-D3(BJ)": 11.8, "r²SCAN-D4": 7.2, "LC-ωPBE-D3(BJ)": 21.2, "CCSD(T)": 17.2, "ωB97M-V in C-PCM": 8.9}, "energy_without_thermal_terms_by_ωB97M-V_kJ_per_mol": -59.5, "centre": "Si2", "centre's_charge": 1.88, "centre's_neighbours": [{"atoms": "Si2–O5", "group": "OH₂, which leaves", "length_ang": 3.697, "bond_order": 0, "charge": -0.81, "hydrogen_bonds_accepted": 1}, {"atoms": "Si2–O1", "group": "OH", "length_ang": 1.654, "bond_order": 0.7, "charge": -0.93, "hydrogen_bonds_accepted": 0}, {"atoms": "Si2–O3", "group": "OH", "length_ang": 1.642, "bond_order": 0.74, "charge": -0.95, "hydrogen_bonds_accepted": 0}, {"atoms": "Si2–O4", "group": "O", "length_ang": 1.581, "bond_order": 0.98, "charge": -1.09, "hydrogen_bonds_accepted": 2}, {"atoms": "Si2–O6", "group": "O(O)", "length_ang": 1.705, "bond_order": 0.59, "charge": -0.59, "hydrogen_bonds_accepted": 0}]}], "barrier": {"at_25_C_kJ_per_mol": {"ωB97M-V": 63.4, "PBE0-D3(BJ)": 62.8, "r²SCAN-D4": 55.6, "LC-ωPBE-D3(BJ)": 67.4, "CCSD(T)": 65.6, "ωB97M-V in C-PCM": 61.1}, "range_over_the_methods_kJ_per_mol": 11.8, "that_range_as_percent_of_ωB97M-V's_barrier": 19, "by_ωB97M-V_it_runs": "from the separate reactants to saddle 2", "its_parts_by_ωB97M-V_kJ_per_mol": {"energy_in_a_vacuum": -57.7, "the_continuum": 46.5, "zero_point_energy": 13.5, "thermal_enthalpy": -7.0, "minus_T_times_entropy": 68.1}, "the_same_rise_by_the_structures'_B3LYP-D4_kJ_per_mol": 67.1}, "rates": [{"celsius": 25, "barrier_by_ωB97M-V_kJ_per_mol": 63.4, "log10_of_the_rate_per_second_with_1_mol_per_L_of_etchant": {"ωB97M-V": 1.7, "PBE0-D3(BJ)": 1.8, "r²SCAN-D4": 3.1, "LC-ωPBE-D3(BJ)": 1.0, "CCSD(T)": 1.3, "ωB97M-V in C-PCM": 2.1}, "log10_of_the_dilute_rate_constant_from_the_separate_reactants_by_ωB97M-V_L_per_mol_s": 1.7}, {"celsius": 80, "barrier_by_ωB97M-V_kJ_per_mol": 75.7, "log10_of_the_rate_per_second_with_1_mol_per_L_of_etchant": {"ωB97M-V": 1.7, "PBE0-D3(BJ)": 2.0, "r²SCAN-D4": 3.4, "LC-ωPBE-D3(BJ)": 1.1, "CCSD(T)": 1.4, "ωB97M-V in C-PCM": 2.4}}], "net_reaction": {"about": "That bond's reaction with the neutral reagent, between separate molecules in the continuum with no explicit water, each at 1 mol/L but for water, which is pure. Against eight measured equilibria, ωB97M-V's net reactions are 28 kJ/mol (109%) too favourable for the four in which HF replaces a borate's OH, and 6 (47%) off on average for the rest.", "smiles": "OO + O[Si](O)(O)O >> O + OO[Si](O)(O)O", "free_energy_at_25_C_kJ_per_mol": {"ωB97M-V": 23.8, "PBE0-D3(BJ)": 25.2, "r²SCAN-D4": 21.8, "LC-ωPBE-D3(BJ)": 26.2, "CCSD(T)": 22.7, "ωB97M-V in C-PCM": 22.8}, "energy_without_thermal_terms_by_ωB97M-V_kJ_per_mol": 14.8}, "other_saddles_or_held_points": {"about": "These are the structures' own B3LYP-D4 energies, with no thermal terms, above the reactants' complex. None is on the paths above.", "list": [{"between": ["the products' complex", "an adduct"], "is_a_saddle": true, "energy_kJ_per_mol": 85.4, "changing_bonds_ang": ["Si–O 2.20"]}, {"between": ["the products' complex", "an adduct"], "is_a_saddle": true, "energy_kJ_per_mol": 94.9, "changing_bonds_ang": ["Si–O 2.28"]}, {"between": ["intermediate 1", "an adduct"], "is_a_saddle": true, "energy_kJ_per_mol": 100.3, "changing_bonds_ang": ["O–H 1.05", "O–H 1.18", "O–H 1.47", "O–H 1.24"]}, {"between": ["intermediate 1", "an adduct"], "is_a_saddle": true, "energy_kJ_per_mol": 104.9, "changing_bonds_ang": ["O–H 1.04", "O–H 1.32", "O–H 1.49", "O–H 1.12"]}]}, "starts_in_the_search": 8427, "series": ["Si–OH, with OH or OSiH₃ on the centre, in which what changes is the number of OSiH₃ groups on the centre", "Si–OH, with OH or F on the centre, in which what changes is the number of F groups on the centre", "Si(OH)₃ bound to a precursor's leftover group, in which what changes is the group that leaves", "Si–OH, with OH or CH₃ on the centre, in which what changes is the number of CH₃ groups on the centre", "Si(OH)₃–OH with each etchant"], "structures_ang": {"the separate cluster": ["O -0.570 -1.533 0.011", "Si 0.000 -0.001 0.001", "O -1.111 1.107 -0.460", "O 1.263 -0.134 -1.029", "O 0.416 0.558 1.480", "H -1.345 -1.737 0.555", "H -1.536 1.007 -1.324", "H 1.793 0.654 -1.218", "H 1.091 0.079 1.984"], "the reactants' complex": ["O 2.024 -0.411 0.974", "Si 1.418 1.114 0.701", "O 1.874 1.620 -0.799", "O -0.155 1.128 0.967", "O 2.296 2.166 1.642", "O -0.201 -1.904 1.775", "O -0.976 -0.850 2.393", "O 0.280 0.728 -2.853", "O -1.731 -2.234 -0.400", "O -1.688 0.414 -0.995", "H 1.334 -1.060 1.238", "H 1.349 1.279 -1.564", "H -1.127 0.751 -0.212", "H 2.276 2.004 2.596", "H -0.672 -0.023 1.865", "H -0.520 0.584 -2.289", "H -0.739 -2.116 0.957", "H 0.525 -0.153 -3.175", "H -1.291 -2.697 -1.129", "H -1.781 -1.285 -0.685", "H -2.497 0.946 -1.008"], "saddle 1": ["O 1.199 -0.788 -2.123", "Si 1.895 -0.287 -0.711", "O 2.531 1.245 -0.636", "O 3.378 -1.075 -0.792", "O 1.304 -0.947 0.681", "O -0.026 1.059 -0.655", "O -0.979 0.673 -1.692", "O -1.350 2.066 1.314", "O -2.517 -1.153 -0.344", "O -1.176 -0.534 1.948", "H 0.309 -0.386 -2.254", "H 1.817 1.898 -0.722", "H 3.336 -2.040 -0.767", "H 0.411 -0.708 1.005", "H -1.569 0.023 -1.228", "H -0.768 2.690 1.772", "H -0.814 1.732 0.509", "H -2.093 -1.057 0.543", "H -2.276 -2.043 -0.642", "H -1.318 -0.819 2.863", "H -1.294 0.452 1.930"], "intermediate 1": ["O -1.006 1.027 -0.506", "Si 0.505 1.753 -0.250", "O 0.756 2.570 1.198", "O -0.005 3.180 -1.091", "O 1.766 1.480 -1.340", "O 0.651 -0.060 1.897", "O 1.079 0.159 0.528", "O -1.877 -0.828 1.275", "O 1.057 -2.202 -0.723", "O -1.324 -3.268 0.063", "H -1.636 1.624 -0.935", "H 0.930 1.954 1.929", "H 0.684 3.851 -1.182", "H 2.358 0.756 -1.087", "H 1.059 -1.308 -0.278", "H -1.719 -0.178 0.549", "H -1.772 -1.711 0.849", "H 1.099 -2.009 -1.672", "H -0.461 -2.934 -0.294", "H -0.276 -0.410 1.789", "H -1.870 -3.446 -0.718"], "saddle 2": ["O 1.510 2.424 0.387", "Si 0.165 1.459 0.599", "O -0.839 2.821 0.799", "O -0.154 0.775 2.081", "O 1.383 -0.074 0.153", "O -0.756 0.928 -0.743", "O -0.364 -0.314 -1.417", "O -1.436 -2.288 0.034", "O 0.457 0.545 -3.808", "O 0.461 -1.944 1.948", "H 2.316 1.921 0.208", "H -1.745 2.606 1.058", "H 0.097 -0.159 2.226", "H 0.754 -0.407 -0.680", "H -0.265 -2.219 1.328", "H 1.351 -0.814 0.797", "H -2.317 -2.018 0.334", "H -0.340 0.798 -4.297", "H -1.112 -1.537 -0.546", "H 0.716 -2.724 2.461", "H 0.121 0.221 -2.924"], "the products' complex": ["O 0.134 2.589 1.884", "Si -0.179 1.106 1.221", "O -1.061 0.355 2.385", "O 1.071 0.298 0.690", "O 2.104 0.722 -1.661", "O -1.240 1.556 -0.036", "O -1.773 0.344 -0.648", "O -0.253 0.132 -2.835", "O -1.166 -2.361 2.120", "O 0.798 -2.269 0.234", "H 0.796 3.137 1.437", "H -1.132 -0.631 2.322", "H 1.730 0.612 -0.725", "H 2.351 1.655 -1.732", "H -1.224 0.274 -1.482", "H -0.473 0.799 -3.503", "H 0.646 0.389 -2.493", "H -0.493 -2.445 1.394", "H -2.005 -2.634 1.719", "H 0.452 -2.352 -0.667", "H 0.920 -1.276 0.377"]}, "run_times": ["search by a learned potential (OrbMol-v2) plus a model of solvation, 2 runs (12 to 21 atoms): 329 to 1,142 s each on 16 vCPUs (AMD EPYC).", "convergence of saddles, with the descents to their ends, by B3LYP-D4 in C-PCM water, in PySCF, 7 runs (21 atoms): 271 to 782 s each on 8 vCPUs (AMD EPYC, Intel Xeon).", "relaxation of the lowest candidates by B3LYP-D4 in C-PCM water, in PySCF, 3 runs (21 atoms): 225 to 300 s each on 8 vCPUs (AMD EPYC, Intel Xeon).", "vibrations by B3LYP-D4 in C-PCM water, in PySCF, 5 runs (21 atoms): 363 to 596 s each on 16 vCPUs (AMD EPYC, Intel Xeon).", "def2-TZVPD single points in PySCF, in four functionals in SMD water, and in ωB97M-V also in C-PCM and a vacuum, 15 runs (3 to 21 atoms): 18 to 615 s each on 4 vCPUs (AMD EPYC, Intel Xeon).", "search by a learned potential (OrbMol-v2) plus a model of solvation, 4 runs (3 to 10 atoms): 10 to 228 s each on 4 vCPUs (AMD EPYC).", "relaxation of the lowest candidates by B3LYP-D4 in C-PCM water, in PySCF, 5 runs (3 to 12 atoms): 17 to 139 s each on 4 vCPUs (AMD EPYC).", "vibrations by B3LYP-D4 in C-PCM water, in PySCF, 5 runs (3 to 12 atoms): 7 to 170 s each on 4 vCPUs (AMD EPYC)."]}